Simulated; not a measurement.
{"formula": "Ca2ScWO6", "space_group": "C2/m", "property": "phonon spectrum", "method": {"name": "harmonic phonons by finite displacements in r²SCAN+U", "program": "Our DFT code for the forces and phonopy 4.13 for the interpolation, with our own scripts for the force constants and sums", "known_error": "In our tests of r²SCAN, 11 of 136 crystals with a measured structure had an imaginary mode, and in 7 crystals whose lowest mode was at 20i to 73i cm⁻¹, VASP's lay within 9 cm⁻¹ of it."}, "notes": ["The force constants are from frozen waves at 8 distinct wavevectors, on a superlattice that is at least 11 Å across.", "Its magnetic state has less symmetry than its space group, as has any distortion that comes with it, which can split modes, and where it makes two kinds of one named point, the softer is listed.", "The LO–TO splitting is from Born charges and ε∞ found by perturbation theory in our DFT code with PBEsol+U, on the crystal as relaxed in PBEsol+U, with a U of 6.2 eV on W, so the longitudinal modes and the highest frequency are less sure than the rest.", "The zone's boundary is listed only where a wave doubles the cell.", "The dispersion's lines are in the reciprocal axes of the conventional cell, and run from Γ up to the wave that doubles the primitive cell. A point with * is interpolated, which is least sure for the lowest branches, and can make a real mode imaginary. At ζ = 0 the longitudinal modes have their shift for that direction. The moments make some equivalent directions unlike. Each line is only one of those, and its indices don't say which.", "A negative frequency is an imaginary one.", "Wavevectors q are in the reciprocal axes of the conventional cell.", "The values leave out spin–orbit coupling.", "The remaining notes are on the crystal's structure and ground state.", "The gap in r²SCAN+U may be too narrow, but a U on Mo or W can also open a gap in a crystal that is really a metal.", "The magnetic orders were compared without spin–orbit coupling, which is strong on W, and can change which is lowest.", "r²SCAN+U can choose the wrong magnetic order, or give one to a crystal that really has none.", "A U can give moments to a compound with one d electron that really has none, as it does the metal SrVO₃, and VO₂, whose ions really pair."], "caution": "Some of these results are doubtful; see the notes after them.", "structure": {"cell": {"a": 9.564, "b": 5.631, "c": 5.593, "beta": 125.75}, "sites": [["Ca", "4i", 0.2492, 0, 0.7742], ["Sc", "2a", 0, 0, 0], ["W", "2d", 0, 0.5, 0.5], ["O", "4i", 0.2645, 0, 0.3686], ["O", "8j", 0.059, 0.254, 0.805]], "relaxed_in": "r²SCAN+U (U = 3 eV on W)", "starting_structure": "a calculated one from the Alexandria database"}, "values": {"has_imaginary_modes": true, "most_imaginary_frequency_cm-1": -108, "most_imaginary_at": "q = (1, 0, 0)", "highest_frequency_cm-1": 825, "optical_frequencies_at_gamma_cm-1": [98, 124, 141, 186, 204, 215, 218, 231, 232, 234, 260, 280, 313, 321, 337, 350, 358, 365, 388, 392, 441, 539, 562, 573, 599, 620, 821], "frequencies_at_zone_boundary_cm-1": {"q = (1, 0, 0)": [-108, 76, 105, 127, 128, 153, 184, 188, 198, 213, 222, 222, 245, 303, 314, 331, 335, 338, 351, 383, 410, 418, 452, 472, 530, 556, 589, 624, 747, 804], "q = (1, 0, 1/2)": [31, 109, 113, 127, 130, 130, 168, 184, 205, 205, 221, 241, 276, 281, 302, 323, 336, 340, 343, 359, 378, 379, 467, 493, 549, 574, 593, 612, 762, 821], "q = (0, 0, 1/2)": [40, 101, 111, 130, 134, 137, 137, 170, 216, 229, 230, 243, 253, 278, 309, 321, 338, 346, 353, 363, 389, 398, 469, 470, 550, 556, 610, 614, 759, 807], "q = (1/2, 1/2, 0)": [68, 78, 111, 134, 141, 181, 188, 188, 195, 238, 244, 247, 269, 295, 304, 307, 324, 331, 354, 362, 386, 414, 433, 455, 553, 566, 594, 627, 762, 808], "q = (1/2, 1/2, 1/2)": [81, 102, 124, 141, 146, 148, 158, 172, 189, 224, 224, 261, 272, 284, 295, 296, 302, 312, 352, 372, 399, 415, 447, 475, 543, 559, 572, 604, 747, 805]}, "dispersion_cm-1": {"(ζ, 0, 0)": {"ζ = 0": [0, 0, 0, 98, 124, 141, 187, 204, 218, 229, 231, 232, 260, 279, 313, 321, 334, 337, 350, 365, 388, 392, 441, 445, 539, 573, 599, 620, 746, 821], "ζ = 1/2*": [-80, 78, 108, 122, 129, 172, 173, 179, 195, 206, 231, 238, 262, 310, 316, 323, 333, 341, 343, 364, 404, 419, 441, 464, 544, 577, 592, 633, 760, 820], "ζ = 1": [-108, 76, 105, 127, 128, 153, 184, 188, 198, 213, 222, 222, 245, 303, 314, 331, 335, 338, 351, 383, 410, 418, 452, 472, 530, 556, 589, 624, 747, 804]}, "(0, ζ, 0)": {"ζ = 0": [0, 0, 0, 124, 141, 171, 186, 204, 215, 218, 231, 234, 239, 262, 280, 321, 332, 350, 358, 365, 388, 392, 406, 441, 562, 573, 599, 620, 736, 821], "ζ = 1/2*": [68, 90, 129, 132, 133, 162, 164, 182, 212, 214, 260, 261, 264, 287, 291, 313, 315, 330, 333, 376, 378, 414, 441, 451, 545, 569, 573, 622, 744, 805], "ζ = 1": [-108, 76, 105, 127, 128, 153, 184, 188, 198, 213, 222, 222, 245, 303, 314, 331, 335, 338, 351, 383, 410, 418, 452, 472, 530, 556, 589, 624, 747, 804]}, "(0, 0, ζ)": {"ζ = 0": [0, 0, 0, 98, 124, 141, 187, 204, 218, 228, 231, 232, 241, 260, 309, 313, 321, 337, 357, 365, 388, 392, 441, 472, 539, 565, 599, 620, 732, 821], "ζ = 1/4*": [30, 78, 104, 115, 117, 161, 169, 177, 197, 202, 220, 251, 264, 288, 294, 314, 331, 340, 345, 369, 386, 409, 447, 476, 544, 560, 605, 617, 742, 817], "ζ = 1/2": [40, 101, 111, 130, 134, 137, 137, 170, 216, 229, 230, 243, 253, 278, 309, 321, 338, 346, 353, 363, 389, 398, 469, 470, 550, 556, 610, 614, 759, 807]}}, "density_of_states": {"bin_width_cm-1": 50, "percent_of_modes": [1, 5, 12, 11, 10, 10, 12, 10, 4, 5, 2, 8, 4, 0, 1, 2, 3], "percent_imaginary": 0.7}, "mean_frequency_cm-1": null, "zero_point_energy_meV_per_atom": null, "vibrational_entropy_J_per_K_mol_atoms": null, "isochoric_heat_capacity_J_per_K_mol_atoms": null}, "ground_state": {"method": "r²SCAN+U", "program": "our DFT code", "energy_above_hull_meV_per_atom": 34, "magnetic_order": "antiferromagnetic"}, "notes_on_the_results": {"notes": ["There are imaginary modes at 1 of the 8 wavevectors that were calculated. The lowest calculated mode is 108i cm⁻¹ at the zone-boundary point q = (1, 0, 0). It has 58% of its kinetic energy on O and 42% on Ca. O moves furthest. So the crystal would distort at 0 K, unless zero-point motion prevents it. Heat can make such a structure stable, which harmonic phonons can't show.", "The optical frequencies at Γ are without the shift of the longitudinal modes, which takes none above the highest.", "The sums over the modes don't count as values, since they need every mode to be real. With every imaginary mode, which is 0.7% of all, taken as a real one of the same size, the sums over the zone give a mean frequency of 335 cm⁻¹, a zero-point energy of 62.4 meV per atom, and at 298 K an entropy of 20.5 and a heat capacity of 19.7 J/(K·mol of atoms). The lowest gap in the spectrum runs from 493 to 530 cm⁻¹.", "The forces are those of its calculated antiferromagnetic order at 0 K.", "The remaining notes are on the crystal's structure and ground state.", "The lowest calculated mixture of competing phases rests on the fitted energy of W, with which that metal's compounds are usually off by 0.1 eV for each of its atoms, and seldom by over 0.3. Alloys and other metal-rich compounds of W are left out in r²SCAN+U, and one of them might lower the mixture."]}, "run_times": {"this_property": ["Our DFT code, r²SCAN+U single point, 151 runs (spin-polarised): from 22 s (20 atoms, 108 k-points) to 3.5 min (40 atoms, 54 k-points) on 16 vCPUs, summing to 3.7 h.", "Our DFT code, PBEsol+U single point, 4 runs (20 atoms, spin-polarised): from 6 s (24 k-points, light settings) to 15 s (36 k-points) on 4 vCPUs (AMD EPYC), summing to 43 s.", "Our DFT code, PBEsol+U single point (20 atoms, 150 k-points, spin-polarised): 12 s on 16 vCPUs (AMD EPYC).", "Our DFT code, PBEsol+U search for the lowest filling of the orbitals, 2 runs (20 atoms, 12 k-points, spin-polarised, light settings): 4 to 65 s each on 4 vCPUs.", "Our DFT code, PBEsol+U relaxation (20 atoms, 36 k-points, spin-polarised, 7 steps): 23 s on 16 vCPUs (Intel Xeon).", "Our DFT code, PBEsol+U single point with band energies, 2 runs (20 atoms, 150 k-points, spin-polarised): 23 s (bands at 147 k-points) and 26 s (bands at 59 k-points) on 16 vCPUs.", "Our DFT code, PBEsol+U DFPT permittivity and Born charges with their ground state (20 atoms, 64 k-points, further k-points of its own for the field's response, spin-polarised): 3.5 min on 16 vCPUs (Intel Xeon).", "phonopy, phonon spectrum and thermal properties from given force constants (10 atoms): 4 s on 4 vCPUs (AMD EPYC).", "phonopy, phonon density of states from given force constants (10 atoms): 3 s on 4 vCPUs (AMD EPYC).", "phonopy, phonon dispersion from given force constants (10 atoms): 1 s on 4 vCPUs (AMD EPYC).", "Together these used 61 vCPU-hours."]}}